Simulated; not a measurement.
{"title": "On β-ZrF₄(-111), one Zr atom takes 4 acac in exchange for the surface's halide", "sort": "ligand exchange", "process": "A model of a step in thermal atomic layer etching. Materials and reagents are varied systematically, so this pair needn't be a known or workable etch.", "surface": "β-ZrF₄(-111). The reacting atom is one of the top Zr atoms, chosen for its low coordination. It starts with 6 F as neighbours, of which 1 F is terminal.", "notation": "Each energy is that of its equation's right side less the left, so it's negative where energy is released. What isn't in square brackets is a gas. acac is acetylacetonate.", "series": [{"series": "On fluorides and fluorinated surfaces, a metal atom takes 4 acac in exchange for the surface's halide", "what_changes": "the surface", "here": "β-ZrF₄(-111)"}, {"series": "On surfaces of ZrF₄, a metal atom takes 4 acac in exchange for the surface's halide", "what_changes": "the face or the site", "here": "β-ZrF₄(-111)"}, {"series": "On β-ZrF₄(-111), one Zr atom takes 4 of an anionic ligand in exchange for the surface's halide", "what_changes": "the ligand", "here": "acac"}, {"series": "On β-ZrF₄(-111), one Zr atom takes one acac after another", "what_changes": "their number", "here": 4}, {"series": "On fluorides and fluorinated surfaces, a metal atom takes as many acac as its valence", "what_changes": "the surface", "here": "β-ZrF₄(-111)"}], "method": {"slab": "The slab was cut from the crystal, at r²SCAN+rVV10's lattice, as a stoichiometric and nonpolar one whose ending the learned potential PET-MAD chose. Both its sides were relaxed in r²SCAN+rVV10 before its lowest atoms were held. For this record DFT relaxed all but the 40 held atoms of the slab's 135 (Zr₂₇F₁₀₈), in a periodic cell of 12.59 by 15.35 Å at 112° (1.80 nm²) that is 30 Å high.", "dft": "Plane-wave PAW DFT in our DFT code, with a cutoff of 570 eV (around which the plane waves fade out), the Γ point alone, Gaussian smearing of 0.02 eV and a dipole correction. Each gas is one molecule in a box, at the same cutoff. Structures were converged on r²SCAN+rVV10's own forces, to 0.03 eV/Å unless a doubt says otherwise, by our optimiser, in which a learned potential only chooses the next point. Each energy is then a single point with a search for lower electronic states, magnetic ones included. The values in HSE06-D3(BJ), rev-vdW-DF2, RPBE and ωB97M-V are such single points on r²SCAN+rVV10's structures, and not those methods' own minima or saddles. RPBE has no dispersion term, so can put a state that dispersion binds, as it does a large adsorbed molecule, far too high.", "search": "Each changed surface was searched with the potential PET-MAD-S 1.6, learned from r²SCAN without spin, with D3(BJ) added, in 432 to 480 relaxations from random starts, short hot dynamics, ligands placed anew and hops of anions. Only forms in which every ligand is whole and bonded to the reacting atom, and no other metal atom has moved by over 1.6 Å, were counted. Those counts include a deeper search, from new starts and with more moves of anions, for the surface with 3 acac on its Zr atom and 3 F fewer, the surface with 4 acac on its Zr atom and 4 F fewer and the surface without its Zr atom and 4 F. The vacancy was also searched without the limit on moves, which gained 0.1 eV at most. Molecules' shapes and spins were searched with the learned potential OrbMol-v2. DFT relaxed the lowest one or few of each, and its own lowest is given. A lower form may exist.", "crystal": "The bulk crystal is ZrF₄ in the space group C2/c, relaxed in r²SCAN+rVV10, with a 3×3×4 mesh of k-points."}, "known_errors": ["This sort missed our check against the temperatures at which chlorosilanes and TiCl₄ begin to etch fluoride powders, which tests only an order. Over 17 cases, the energy of an atom's whole removal from one flat face in r²SCAN+rVV10 put 28 of 38 like pairs (74%) in the measured order, where the mark was 75% and chance gives 50%. Those cases rest on seven slabs, and no other ligand or sort of surface was tested.", "A search with twice the effort and another seed led DFT to a form of one of the changed surfaces over 0.1 eV lower in 11 of 46 repeated cases (by up to 1.33 eV). Those repeats were made without any deeper search. On halides, slabs with 1.5 to 2.1 times the atoms changed 12 cases' energies by 0.076 eV on average (2.1% of their mean size), and by at most 0.22. VASP, on the same structures and where it found the same total moments, changed 26 cases' energies by 0.035 eV on average (1.3% of their mean size), and by at most 0.18. A finer k-mesh changed 24 cases' energies by 0.007 eV on average (0.2% of their mean size), and by at most 0.08.", "With two or more ligands on the atom, one search alone can miss a far lower form. ", "Molecules and crystals passed our check of the changes between like cases, against measured or tabulated enthalpies, which include the vibrations that these energies lack. r²SCAN+rVV10's mean errors, with their shares of the enthalpies' mean size, were 0.17 eV (5%) for 19 sublimations of halides, 0.10 eV (9%) for 13 gaseous dimers and adducts, 0.31 eV (33%) for 9 gas reactions that each exchange two to four F for Cl (half of it from InF₃ alone) and 0.33 eV (35%) for 4 reactions that form gaseous acetylacetonates. In the first two groups its values mostly lie above the enthalpies. On r²SCAN+rVV10's structures the four shares were 4, 8, 50 and 52% in HSE06-D3(BJ); 11, 10, 39 and 46% in rev-vdW-DF2; 43, 42, 41 and 53% in RPBE; 4, 5, 35 and 24% in ωB97M-V.", "Energies are electronic ones, extrapolated to no smearing, with no zero-point, thermal or entropy terms and no spin–orbit coupling. They hold for this slab and coverage, and the slab's size wasn't varied for this case.", "These are differences between minima. No barrier was calculated, nor any decomposition of the ligands, and each gas is the one written molecule, though some would condense or form larger ones."], "values": [{"quantity": "energy to take up the last ligand from its acid", "definition": "[the surface with 3 acac on its Zr atom and 3 F fewer] + Hacac → [the surface with 4 acac on its Zr atom and 4 F fewer] + HF", "eV": {"r²SCAN+rVV10": 0.46, "HSE06-D3(BJ)": 0.54, "rev-vdW-DF2": 0.63, "RPBE": 2.27, "ωB97M-V": 0.28}, "agreement": "The 4 methods with dispersion agree on the sign, and span 0.35 eV, or 76% of r²SCAN+rVV10's value. RPBE, without dispersion, has the same sign as r²SCAN+rVV10."}, {"quantity": "energy for the atom to leave with its ligands", "definition": "[the surface with 4 acac on its Zr atom and 4 F fewer] → [the surface without its Zr atom and 4 F] + Zr(acac)₄", "eV": {"r²SCAN+rVV10": 2.67, "HSE06-D3(BJ)": 2.46, "rev-vdW-DF2": 1.91, "RPBE": -1.88, "ωB97M-V": 2.77}, "agreement": "The 4 methods with dispersion agree on the sign, and span 0.86 eV, or 32% of r²SCAN+rVV10's value. RPBE, without dispersion, has the opposite sign to r²SCAN+rVV10."}, {"quantity": "energy for the atom to leave as its plain halide", "definition": "[the starting surface] → [the surface without its Zr atom and 4 F] + ZrF₄", "eV": {"r²SCAN+rVV10": 2.75, "HSE06-D3(BJ)": 2.41, "rev-vdW-DF2": 2.02, "RPBE": 0.52, "ωB97M-V": 2.74}, "agreement": "The 4 methods with dispersion agree on the sign, and span 0.73 eV, or 27% of r²SCAN+rVV10's value. RPBE, without dispersion, has the same sign as r²SCAN+rVV10."}, {"quantity": "energy of the whole removal from this site", "definition": "[the starting surface] + 4 Hacac → [the surface without its Zr atom and 4 F] + Zr(acac)₄ + 4 HF", "eV": {"r²SCAN+rVV10": 2.81, "HSE06-D3(BJ)": 2.59, "rev-vdW-DF2": 2.46, "RPBE": 2.5, "ωB97M-V": 2.47}, "agreement": "The 4 methods with dispersion agree on the sign, and span 0.35 eV, or 12% of r²SCAN+rVV10's value. RPBE, without dispersion, has the same sign as r²SCAN+rVV10."}, {"quantity": "energy of the whole removal from the bulk crystal", "definition": "[one Zr atom's share of the bulk crystal] + 4 Hacac → Zr(acac)₄ + 4 HF", "eV": {"r²SCAN+rVV10": 2.66, "HSE06-D3(BJ)": 2.46, "rev-vdW-DF2": 2.33, "RPBE": 2.35, "ωB97M-V": 2.35}, "agreement": "The 4 methods with dispersion agree on the sign, and span 0.33 eV, or 12% of r²SCAN+rVV10's value. RPBE, without dispersion, has the same sign as r²SCAN+rVV10."}, {"quantity": "energy to take up the last ligand from another reagent", "definition": "[the surface with 3 acac on its Zr atom and 3 F fewer] + Sn(acac)₂ → [the surface with 4 acac on its Zr atom and 4 F fewer] + SnF(acac)", "eV": {"r²SCAN+rVV10": 0.23, "HSE06-D3(BJ)": 0.32, "rev-vdW-DF2": 0.37, "RPBE": 1.7, "ωB97M-V": 0.14}, "agreement": "The 4 methods with dispersion agree on the sign, and span 0.23 eV, or 100% of r²SCAN+rVV10's value. RPBE, without dispersion, has the same sign as r²SCAN+rVV10."}, {"quantity": "energy of the whole removal from this site by that reagent", "definition": "[the starting surface] + 4 Sn(acac)₂ → [the surface without its Zr atom and 4 F] + Zr(acac)₄ + 4 SnF(acac)", "eV": {"r²SCAN+rVV10": 1.9, "HSE06-D3(BJ)": 1.67, "rev-vdW-DF2": 1.42, "RPBE": 0.23, "ωB97M-V": 1.89}, "agreement": "The 4 methods with dispersion agree on the sign, and span 0.48 eV, or 25% of r²SCAN+rVV10's value. RPBE, without dispersion, has the same sign as r²SCAN+rVV10."}], "notes": ["With 3 acac, the Zr atom has moved 3.1 Å from its site, and is already partly removed.", "In the search for the surface with 4 acac on its Zr atom and 4 F fewer, the learned potential met a form 0.48 eV below its own lowest, in which a ligand was no longer bonded to the reacting atom, and which DFT didn't calculate. That form was passed over, so the state may be metastable.", "With 4 acac, the Zr atom has moved 2.6 Å from its site, and is already partly removed."], "states": {"about": "All of these are r²SCAN+rVV10's, unless a key names another method. An atom's number is its place in the cell, and a bonded neighbour is any atom within about 1.3 times the sum of the covalent radii. A slab's gap and edges are those of the whole thin slab at its k-points, surface states and underside included, so they aren't the material's own. Where a molecule has no bound empty level, its LUMO is a state of its box. The dipole is the whole cell's, and is positive where its positive end is on top. Numbers differ from state to state. Positions are those of the reacting atom, its ligands and their bonded neighbours, or of the atoms around a vacancy, with the vacuum along +z.", "each": [{"state": "the starting surface", "formula": "Zr₂₇F₁₀₈", "bonded_neighbours_Å": {"Zr17": "F112 1.88, F49 1.99, F70 2.06, F61 2.09, F73 2.10, F77 2.11"}, "bonds_that_tie_it_to_the_surface_Å": {"Zr17": [1.99, 2.06, 2.09, 2.1, 2.11]}, "bader_charges_e": {"Zr17": 2.89}, "gap_eV": {"r²SCAN+rVV10": 5.53, "HSE06-D3(BJ)": 7.02}, "band_edges_from_the_vacuum_eV": {"r²SCAN+rVV10": {"highest_filled": -10.1, "lowest_empty": -4.57}, "HSE06-D3(BJ)": {"highest_filled": -11.23, "lowest_empty": -4.21}}, "dipole_e_Å": 0.5, "positions_Å": "Zr17 1.14 2.70 14.74; F49 -0.49 1.56 14.67; F61 -0.09 4.36 14.44; F70 2.49 1.14 14.52; F73 2.74 4.02 14.41; F77 0.91 2.79 12.64; F112 1.22 2.90 16.60"}, {"state": "the surface with 3 acac on its Zr atom and 3 F fewer", "formula": "Zr₂₇C₁₅H₂₁O₆F₁₀₅", "other_starts_relaxed_by_dft_lie_higher_by_eV": [0.0, 0.02, 0.09], "bonded_neighbours_Å": {"Zr17": "O167 2.09, O153 2.09, O147 2.14, O161 2.16, O133 2.27, F110 2.21, F63 2.22, F70 2.24"}, "bonds_that_tie_it_to_the_surface_Å": {"Zr17": [2.21, 2.22, 2.24]}, "ligands'_bonds_to_metal_atoms_Å": ["acac: O133–Zr10 2.39, O133–Zr17 2.27, O139–Zr10 2.11", "acac: O147–Zr17 2.14, O153–Zr17 2.09", "acac: O161–Zr17 2.16, O167–Zr17 2.09"], "rise_from_its_starting_place_Å": 1.27, "bader_charges_e": {"Zr17": 2.79, "O133": -1.26, "O139": -1.22, "O147": -1.25, "O153": -1.22, "O161": -1.23, "O167": -1.24, "sum over the ligands": -1.76}, "gap_eV": {"r²SCAN+rVV10": 3.0, "HSE06-D3(BJ)": 3.81}, "dipole_e_Å": 2.78}, {"state": "the surface with 4 acac on its Zr atom and 4 F fewer", "formula": "Zr₂₇C₂₀H₂₈O₈F₁₀₄", "other_starts_relaxed_by_dft_lie_higher_by_eV": [0.75], "bonded_neighbours_Å": {"Zr17": "O174 2.11, O138 2.14, O166 2.15, O132 2.15, O180 2.15, O146 2.40, F109 2.17, F70 2.22"}, "bonds_that_tie_it_to_the_surface_Å": {"Zr17": [2.17, 2.22]}, "ligands'_bonds_to_metal_atoms_Å": ["acac: O132–Zr17 2.15, O138–Zr17 2.14", "acac: O146–Zr10 2.24, O146–Zr17 2.40, O152–Zr10 2.16", "acac: O160–Zr20 2.08, O166–Zr17 2.15", "acac: O174–Zr17 2.11, O180–Zr17 2.15"], "rise_from_its_starting_place_Å": 1.64, "bader_charges_e": {"Zr17": 2.8, "O132": -1.24, "O138": -1.23, "O146": -1.26, "O152": -1.21, "O160": -1.23, "O166": -1.23, "O174": -1.24, "O180": -1.23, "sum over the ligands": -2.39}, "gap_eV": {"r²SCAN+rVV10": 3.0, "HSE06-D3(BJ)": 3.82}, "band_edges_from_the_vacuum_eV": {"r²SCAN+rVV10": {"highest_filled": -5.57, "lowest_empty": -2.57}, "HSE06-D3(BJ)": {"highest_filled": -6.03, "lowest_empty": -2.21}}, "dipole_e_Å": 2.9, "positions_Å": "Zr10 4.02 5.55 14.08; Zr17 3.10 2.77 16.38; Zr20 0.70 -1.37 12.51; F70 3.47 1.18 14.88; F109 2.93 3.83 14.49; O132 3.46 3.29 18.44; C133 2.91 4.03 19.33; C134 3.54 3.95 20.69; C135 1.84 4.87 19.09; C136 1.31 5.03 17.80; C137 0.21 6.00 17.53; O138 1.73 4.35 16.81; H139 3.61 2.90 21.00; H140 3.00 4.52 21.43; H141 4.57 4.32 20.62; H142 1.44 5.47 19.90; H143 -0.71 5.45 17.37; H144 0.41 6.53 16.60; H145 0.07 6.70 18.35; O146 4.54 4.67 16.07; C147 5.05 5.35 17.06; C148 6.20 4.75 17.79; C149 4.55 6.59 17.41; C150 3.46 7.15 16.72; C151 2.76 8.35 17.29; O152 3.03 6.70 15.62; H153 6.60 5.43 18.53; H154 6.97 4.49 17.06; H155 5.89 3.81 18.26; H156 4.96 7.11 18.26; H157 2.52 8.20 18.34; H158 1.87 8.58 16.71; H159 3.44 9.20 17.22; O160 1.05 -0.84 14.49; C161 0.46 -1.04 15.61; C162 0.07 -2.45 15.96; C163 0.09 -0.06 16.51; C164 0.35 1.32 16.53; C165 -0.41 2.17 17.51; O166 1.22 1.90 15.82; H167 -1.00 -2.58 15.74; H168 0.21 -2.64 17.02; H169 0.63 -3.18 15.38; H170 -0.57 -0.41 17.30; H171 -1.25 1.63 17.96; H172 -0.78 3.05 16.98; H173 0.26 2.51 18.30; O174 5.12 2.18 16.59; C175 5.71 1.08 16.89; C176 7.19 1.09 16.69; C177 5.05 -0.05 17.37; C178 3.69 -0.06 17.66; C179 3.06 -1.32 18.18; O180 2.91 0.94 17.49; H181 7.65 0.13 16.92; H182 7.64 1.87 17.30; H183 7.38 1.34 15.65; H184 5.63 -0.94 17.55; H185 2.11 -1.10 18.66; H186 3.73 -1.85 18.85; H187 2.88 -1.99 17.33"}, {"state": "Hacac", "formula": "C₅H₈O₂", "bonded_neighbours_Å": {"H1": "O8 1.03"}, "bader_charges_e": {"H1": 0.65, "O8": -1.2}}, {"state": "HF", "formula": "HF", "bonded_neighbours_Å": {"H1": "F2 0.92"}, "bader_charges_e": {"H1": 0.72, "F2": -0.72}}, {"state": "the surface without its Zr atom and 4 F", "formula": "Zr₂₆F₁₀₄", "other_starts_relaxed_by_dft_lie_higher_by_eV": [0.15, 0.15, 0.18, 0.33], "bonded_neighbours_Å": {"F58": "Zr11 1.89", "F73": "Zr9 2.07, Zr12 2.27", "F67": "Zr14 1.88", "F107": "Zr10 1.88", "Zr11": "F58 1.89, F71 2.02, F105 2.02, F70 2.05, F44 2.08, F59 2.09", "Zr10": "F107 1.88, F55 2.07, F75 2.08, F56 2.09, F57 2.11, F52 2.13, F110 2.28", "Zr5": "F113 1.87, F95 1.99, F102 2.05, F40 2.07, F38 2.07, F94 2.14", "Zr12": "8 F at 2.07 to 2.27"}, "gap_eV": {"r²SCAN+rVV10": 5.57, "HSE06-D3(BJ)": 7.06}, "dipole_e_Å": 0.59, "positions_Å": "Zr5 -2.68 0.66 13.76; Zr10 4.08 5.87 13.94; Zr11 -1.80 5.21 13.11; Zr12 3.36 3.15 10.77; F58 -1.34 3.99 14.48; F67 3.82 1.12 14.95; F73 1.38 3.25 11.87; F107 3.25 5.22 15.50"}, {"state": "Zr(acac)₄", "formula": "ZrC₂₀H₂₈O₈", "other_starts_relaxed_by_dft_lie_higher_by_eV": [0.0], "bonded_neighbours_Å": {"Zr1": "8 O at 2.17 to 2.21"}, "bader_charges_e": {"Zr1": 2.77, "O2": -1.23, "O8": -1.24, "O16": -1.23, "O22": -1.24, "O30": -1.24, "O36": -1.23, "O44": -1.24, "O50": -1.23}, "homo_lumo_gap_eV": {"r²SCAN+rVV10": 3.53, "HSE06-D3(BJ)": 4.34}, "positions_Å": "Zr1 10.22 11.51 10.93; O2 8.44 10.27 10.88; C3 8.18 9.09 11.27; C4 6.73 8.77 11.44; C5 9.15 8.11 11.50; C6 10.51 8.33 11.24; C7 11.49 7.20 11.35; O8 10.99 9.44 10.87; H9 6.55 7.73 11.71; H10 6.20 9.01 10.52; H11 6.32 9.42 12.22; H12 8.83 7.12 11.80; H13 12.01 7.07 10.40; H14 11.02 6.26 11.64; H15 12.25 7.47 12.09; O16 8.80 12.82 11.92; C17 8.42 14.01 11.73; C18 7.12 14.38 12.38; C19 9.14 14.96 11.00; C20 10.41 14.69 10.48; C21 11.21 15.78 9.83; O22 10.97 13.56 10.53; H23 6.33 13.76 11.95; H24 7.16 14.15 13.44; H25 6.86 15.43 12.24; H26 8.74 15.96 10.92; H27 12.17 15.88 10.35; H28 11.42 15.49 8.80; H29 10.69 16.74 9.84; O30 8.93 12.23 9.29; C31 9.16 12.71 8.14; C32 8.01 13.39 7.47; C33 10.40 12.62 7.49; C34 11.46 11.87 8.01; C35 12.72 11.69 7.22; O36 11.43 11.28 9.13; H37 7.68 14.22 8.10; H38 8.26 13.77 6.48; H39 7.17 12.70 7.40; H40 10.51 13.06 6.51; H41 12.67 12.17 6.24; H42 13.55 12.11 7.79; H43 12.92 10.63 7.10; O44 10.01 10.83 13.02; C45 10.82 10.33 13.85; C46 10.19 9.68 15.05; C47 12.21 10.36 13.72; C48 12.84 11.08 12.70; C49 14.33 11.20 12.67; O50 12.22 11.68 11.77; H51 9.56 10.40 15.56; H52 10.93 9.28 15.75; H53 9.54 8.87 14.71; H54 12.82 9.91 14.49; H55 14.70 10.76 11.74; H56 14.81 10.72 13.52; H57 14.61 12.26 12.64"}, {"state": "ZrF₄", "formula": "ZrF₄", "bonded_neighbours_Å": {"Zr1": "F5 1.90, F3 1.90, F2 1.90, F4 1.90"}, "bader_charges_e": {"Zr1": 2.75, "F5": -0.69}}, {"state": "Sn(acac)₂", "formula": "SnC₁₀H₁₄O₄", "bonded_neighbours_Å": {"Sn1": "O8 2.15, O22 2.15, O2 2.26, O16 2.26"}, "bader_charges_e": {"Sn1": 1.45, "O22": -1.25}}, {"state": "SnF(acac)", "formula": "SnC₅H₇O₂F", "bonded_neighbours_Å": {"Sn1": "F2 1.96, O9 2.13, O3 2.13"}, "bader_charges_e": {"Sn1": 1.44, "F2": -0.76, "O9": -1.25}}]}, "run_times": ["r²SCAN+rVV10 relaxation in our DFT code, with the learned potential PET-MAD choosing the steps, 17 runs (130 to 187 atoms): 48 to 379 s each on 16 vCPUs (AMD EPYC, Intel Xeon, Intel Xeon Platinum 8488C).", "r²SCAN+rVV10 single point in our DFT code, with a search for lower electronic states, 17 runs (130 to 187 atoms): 89 to 879 s each on 16 vCPUs (AMD EPYC, Intel Xeon).", "search for low forms with the learned potential PET-MAD and D3(BJ), 11 runs (130 to 187 atoms): 1,600 to 8,173 s each on 16 vCPUs (AMD EPYC, Intel Xeon).", "search for low forms with the learned potential PET-MAD and D3(BJ) (135 atoms): 2,997 s on 32 vCPUs (AMD EPYC).", "rev-vdW-DF2 single point in our DFT code, with a search for lower electronic states, 5 runs (130 to 187 atoms): 48 to 548 s each on 16 vCPUs (AMD EPYC, Intel Xeon).", "RPBE single point in our DFT code, with a search for lower electronic states, 5 runs (130 to 187 atoms): 39 to 257 s each on 16 vCPUs (AMD EPYC, Intel Xeon).", "HSE06-D3(BJ) single point in our DFT code, with a search for lower electronic states, 3 runs (130 to 135 atoms): 20 to 23 s each on one H200.", "ωB97M-V single point in our DFT code, with a search for lower electronic states, 2 runs (135 to 174 atoms): 58 to 74 s each on one H100.", "HSE06-D3(BJ) single point in our DFT code, with a search for lower electronic states, 2 runs (174 to 187 atoms): 695 to 1,104 s each on 16 vCPUs (AMD EPYC, Intel Xeon).", "a run of our DFT code that needed more memory, 3 runs (57 to 187 atoms): 73 to 2,582 s each on 16 vCPUs (AMD EPYC, Intel Xeon).", "ωB97M-V single point in our DFT code, with a search for lower electronic states (187 atoms): 2,421 s on 32 vCPUs (Intel Xeon).", "search for a molecule's low forms with the learned potential OrbMol-v2, 6 runs (2 to 57 atoms): 13 to 932 s each on 8 vCPUs (AMD EPYC, Intel Xeon).", "r²SCAN+rVV10 relaxation of a molecule in our DFT code, with the learned potential OrbMol-v2 choosing the steps, 7 runs (2 to 57 atoms): 12 to 823 s each on 16 vCPUs (AMD EPYC).", "r²SCAN+rVV10 single point of a molecule in our DFT code, with a search for lower electronic states, 4 runs (2 to 16 atoms): 32 to 53 s each on 8 vCPUs (AMD EPYC).", "rev-vdW-DF2 single point of a molecule in our DFT code, with a search for lower electronic states, 4 runs (2 to 16 atoms): 18 to 34 s each on 8 vCPUs (AMD EPYC).", "RPBE single point of a molecule in our DFT code, with a search for lower electronic states, 4 runs (2 to 16 atoms): 9 to 20 s each on 8 vCPUs (AMD EPYC).", "HSE06-D3(BJ) single point of a molecule in our DFT code, with a search for lower electronic states, 4 runs (5 to 29 atoms): 12 to 19 s each on one H200.", "ωB97M-V single point of a molecule in our DFT code, with a search for lower electronic states, 4 runs (5 to 29 atoms): 14 to 29 s each on one H200.", "HSE06-D3(BJ) single point of a molecule in our DFT code, with a search for lower electronic states (2 atoms): 19 s on 8 vCPUs (AMD EPYC).", "ωB97M-V single point of a molecule in our DFT code, with a search for lower electronic states (2 atoms): 66 s on 8 vCPUs (AMD EPYC).", "ωB97M-V single point in our DFT code, with a search for lower electronic states, 2 runs (130 atoms): 57 to 63 s each on one H200.", "r²SCAN+rVV10 single point of a molecule in our DFT code, with a search for lower electronic states, 2 runs (29 to 57 atoms): 47 to 96 s each on 16 vCPUs (AMD EPYC).", "r²SCAN+rVV10 single point of a molecule in our DFT code, with a search for lower electronic states (57 atoms): 57 s on 32 vCPUs (AMD EPYC).", "rev-vdW-DF2 single point of a molecule in our DFT code, with a search for lower electronic states, 2 runs (29 to 57 atoms): 32 to 50 s each on 16 vCPUs (AMD EPYC).", "RPBE single point of a molecule in our DFT code, with a search for lower electronic states, 2 runs (29 to 57 atoms): 17 to 30 s each on 16 vCPUs (AMD EPYC).", "HSE06-D3(BJ) single point of a molecule in our DFT code, with a search for lower electronic states (57 atoms): 16 s on one H100.", "ωB97M-V single point of a molecule in our DFT code, with a search for lower electronic states (57 atoms): 43 s on one H100.", "r²SCAN+rVV10 single point of the bulk crystal in our DFT code, with a search for lower electronic states (30 atoms): 18 s on 16 vCPUs (AMD EPYC).", "rev-vdW-DF2 single point of the bulk crystal in our DFT code, with a search for lower electronic states (30 atoms): 11 s on 16 vCPUs (AMD EPYC).", "RPBE single point of the bulk crystal in our DFT code, with a search for lower electronic states (30 atoms): 10 s on 16 vCPUs (AMD EPYC).", "HSE06-D3(BJ) single point of the bulk crystal in our DFT code, with a search for lower electronic states (30 atoms): 23 s on one H200.", "ωB97M-V single point of the bulk crystal in our DFT code, with a search for lower electronic states (30 atoms): 36 s on one H200."]}